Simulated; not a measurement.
{"formula": "La6ON5", "space_group": "C2/m", "property": "Bader charges", "method": {"name": "r²SCAN, with Bader's analysis of the density", "program": "our DFT code", "known_error": "In our tests on over 100 crystals, our DFT code's and VASP's mean charges of an element differed by 0.01 e in the median, and by about 0.3 e at most, in perchlorates, where our DFT code's match a calculation with all the electrons."}, "notes": ["A Bader charge is not an oxidation state: in a salt it's usually smaller, and in an alloy it also counts how the atoms share the space.", "Our own script averages the atoms' charges, and gives any maximum of the density on a bond between two like atoms of a non-metal or metalloid to those atoms.", "Electrons between the atoms, as in an electride, count as an atom's unless the density has a maximum there."], "values": {"mean_charges_e": {"La": 1.77, "O": -1.46, "N": -1.83}, "mean_basin_volumes_Å3": {"La": 20.2, "O": 15.0, "N": 16.9}}, "structure": {"cell": {"a": 6.46, "b": 11.192, "c": 6.461, "beta": 109.5}, "sites": [["La", "4i", 0.2534, 0, 0.7476], ["La", "8j", 0.2479, 0.3316, 0.7485], ["O", "2a", 0, 0, 0], ["N", "2d", 0, 0.5, 0.5], ["N", "4g", 0, 0.3343, 0], ["N", "4h", 0, 0.1696, 0.5]], "relaxed_in": "r²SCAN", "starting_structure": "a calculated one from the Alexandria database"}, "ground_state": {"method": "r²SCAN", "program": "our DFT code", "energy_above_hull_meV_per_atom": 0, "magnetic_order": "none"}, "run_times": {"this_property": ["Our DFT code, r²SCAN single point with Bader charges (12 atoms, 8×8×8 k-mesh): 17 s on 16 vCPUs (AMD EPYC)."]}}